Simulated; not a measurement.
{"formula": "Ba4LaSe5", "space_group": "I4/mmm", "property": "orbital make-up of the electronic states", "method": {"name": "r²SCAN+rVV10, with Löwdin's projections of the states", "program": "our DFT code", "known_error": "In our tests on 61 crystals, our DFT code and VASP agreed within 0.05 eV on a centre and 1 point on a share nine times in ten, but another choice of orbitals often changes a share by 10 to 60% of itself, and typically moves a centre by 0.1 eV, or by 0.3 for an early metal's d and 0.7 for a metal's p."}, "notes": ["Our DFT code projects the states on free atoms' orbitals, made orthogonal by Löwdin's method, and our own script averages over energy, so counts and shares are approximate.", "A shell's centre is the mean energy of the middle 80% of its filled states, over all its element's atoms, and its marks are the means around their 10% and 90% points. Its count includes its share of the bonds, so a formally empty shell has one too.", "Energies are from the Fermi level, and states are counted down to −12 eV, or −17 for Ba 5p, La 5d and Se 4p. A shell may have gaps between its marks, so its centre is a mean and needn't be a level. Weight in a distant band can pull a mark far out, and the centre too.", "Densities of states are of both spins, and are converged to about 5%, except beside narrow peaks and in dips. Those at the Fermi level are averaged over about 0.1 eV, so beside a steep edge they take in its tail.", "The rest of the states lies in shells that aren't named, such as most elements' outer s, or in no orbital, as between the atoms. Most metals' empty p shells aren't projected on, so their neighbours' counts and shares take in part of that weight.", "The empty d shell of Ba is projected on for the shares, and not for the counts.", "The d shells of Ba and La are wide enough to take in part of the neighbours' states, so their weight in the filled states and at the Fermi level can be too high.", "The f shell of La is empty in the free atom, so its count is mixed in from other states, and its weight in the filled states and at the Fermi level depends much on the projection.", "These states are calculated without spin–orbit coupling, which would split Ba 5p and Se 4p."], "values": {"filled_shells": {"Ba 5p": {"electrons_per_atom": 6.0, "centre_eV": -14.24, "lower_mark_eV": -15.0, "upper_mark_eV": -13.1}, "La 5d": {"electrons_per_atom": 2.0, "centre_eV": null, "lower_mark_eV": null, "upper_mark_eV": -0.2}, "La 4f": {"electrons_per_atom": 0.2, "centre_eV": -2.69, "lower_mark_eV": -4.1, "upper_mark_eV": -0.1}, "Se 4p": {"electrons_per_atom": 5.3, "centre_eV": -3.56, "lower_mark_eV": -4.4, "upper_mark_eV": -2.9}}, "states_at_the_fermi_level_per_eV_per_atom": 0.24, "mean_states_per_eV_per_atom_in_ranges_from_the_fermi_level": {"−1.5 to 0 eV": 0.067, "−0.3 to 0 eV": 0.2, "0 to 0.3 eV": 0.32, "0 to 1.5 eV": 1.33}, "shares_at_the_fermi_level_percent": {"Ba 5d": 42, "La 5d": 40, "La 4f": 8, "Se 4p": 6, "the rest": 4}, "states_at_the_fermi_level_per_eV_per_atom_of_its_element": {"Ba 5d": 0.25, "La 5d": 0.96, "La 4f": 0.2, "Se 4p": 0.027}}, "structure": {"cell": {"a": 4.585, "c": 32.455}, "sites": [["Ba", "4e", 0, 0, 0.1989], ["Ba", "4e", 0, 0, 0.4014], ["La", "2a", 0, 0, 0], ["Se", "2b", 0, 0, 0.5], ["Se", "4e", 0, 0, 0.0942], ["Se", "4e", 0, 0, 0.3005]], "relaxed_in": "r²SCAN+rVV10", "starting_structure": "a calculated one from the Alexandria database"}, "ground_state": {"method": "r²SCAN+rVV10", "program": "our DFT code", "energy_above_hull_meV_per_atom": 41, "magnetic_order": "none"}, "notes_on_the_results": {"notes": ["Part of La 5d lies far down, among the s bands, which pull its lower mark down to −9.8 eV, and can pull its centre too, which comes out at −3.28 eV, so neither is given as a value.", "Within 1.5 eV of the Fermi level the density of states, per eV and atom and averaged over about 0.1 eV, is highest (4.29) at +1.00 eV. It stays above half of that from +0.83 to +1.13 eV. Unaveraged, it is under 0.002, as in a gap or a very light band, from about −2.49 to −0.99 eV."]}, "run_times": {"this_property": ["Our DFT code, r²SCAN+rVV10 single point with density of states, 2 runs (10 atoms, 8×8×8 k-mesh, 15×15×15 k-mesh for the density of states): 55 to 58 s each on 16 vCPUs (AMD EPYC).", "Of these, the runs added for the analysis of the shells (methods run: r²SCAN+rVV10) used 15 vCPU-minutes.", "Of these, the runs added for the analysis of the Fermi level (methods run: r²SCAN+rVV10) used 15 vCPU-minutes.", "A calculation may also rest on runs that weren't added for it."]}}